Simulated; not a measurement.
{"formula": "Cs3Au2Br11", "space_group": "P2_1/c", "property": "Bader charges", "method": {"name": "r²SCAN+rVV10, with Bader's analysis of the density", "program": "our DFT code", "known_error": "In our tests on over 100 crystals, our DFT code's and VASP's mean charges of an element differed by 0.01 e in the median, and by about 0.3 e at most, in perchlorates, where our DFT code's match a calculation with all the electrons."}, "notes": ["Sites are numbered by element in the order of the structure's list, and are given only where an element's atoms differ by 0.05 e or more.", "A Bader charge is not an oxidation state: in a salt it's usually smaller, and in an alloy it also counts how the atoms share the space.", "Our own script averages the atoms' charges, and gives any maximum of the density on a bond between two like atoms of a non-metal or metalloid to those atoms.", "The values leave out spin–orbit coupling.", "The remaining notes are on the crystal's structure and ground state.", "In our tests on compounds of Rh, Ir, Pd, Pt or Au with oxygen or a halogen, the gap in r²SCAN+rVV10 was typically 30 to 50% narrower than HSE06's, which may itself be too wide."], "values": {"mean_charges_e": {"Cs": 0.85, "Au": 0.52, "Br": -0.33}, "charges_of_unlike_sites_e": {"Br1": -0.35, "Br2": -0.36, "Br3": -0.35, "Br4": -0.39, "Br5": -0.02, "Br6": -0.34, "Br7": -0.34, "Br8": -0.37, "Br9": -0.35, "Br10": -0.38, "Br11": -0.37}, "mean_basin_volumes_Å3": {"Cs": 37.5, "Au": 21.8, "Br": 35.8}}, "structure": {"cell": {"a": 7.619, "b": 15.899, "c": 18.333, "beta": 93.95}, "sites": [["Cs", "4e", 0.2381, 0.0186, 0.4024], ["Cs", "4e", 0.2557, 0.1335, 0.9257], ["Cs", "4e", 0.2544, 0.7292, 0.3267], ["Au", "4e", 0.2443, 0.5027, 0.6706], ["Au", "4e", 0.2619, 0.688, 0.0682], ["Br", "4e", 0.0131, 0.5637, 0.7405], ["Br", "4e", 0.018, 0.0665, 0.0899], ["Br", "4e", 0.0241, 0.7025, 0.1505], ["Br", "4e", 0.069, 0.1712, 0.5677], ["Br", "4e", 0.2381, 0.2364, 0.6812], ["Br", "4e", 0.2559, 0.6601, 0.5436], ["Br", "4e", 0.262, 0.5365, 0.0926], ["Br", "4e", 0.4016, 0.1941, 0.2924], ["Br", "4e", 0.471, 0.5744, 0.7492], ["Br", "4e", 0.4741, 0.0571, 0.0982], ["Br", "4e", 0.5002, 0.6715, 0.9858]], "relaxed_in": "r²SCAN+rVV10", "starting_structure": "a measured one from the Crystallography Open Database"}, "ground_state": {"method": "r²SCAN+rVV10", "program": "our DFT code", "energy_above_hull_meV_per_atom": 0, "magnetic_order": "none"}, "run_times": {"this_property": ["Our DFT code, r²SCAN+rVV10 single point with Bader charges (64 atoms, 20 k-points): 1.9 min on 16 vCPUs (AMD EPYC)."]}}